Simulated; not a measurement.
{"formula": "Ti2TaC3", "space_group": "Pnma", "property": "optical response and colour of a metal", "method": {"name": "r²SCAN", "program": "dft", "known_error": "In our tests on 21 metals, its reflectance near 633 nm missed the measured one by 4 percentage points in the median, but by 19 to 28 in copper, TiN and AuAl₂, and in an earlier test by 38 in VN."}, "notes": ["The spectrum is that of independent particles, without local fields or spin–orbit coupling. The free electrons' damping isn't calculated, but taken as 0.1 eV. The transitions between bands are smeared by 0.1 eV, and their lifetimes, which would smooth peaks and dips, are left out.", "A reflectance is a flat surface's at normal incidence, and the colour is that of its mirror reflection in daylight. They and ε are means over polarisations. The film is free-standing and has that mean ε, and the sunlight is AM1.5G. The sphere is far smaller than the wavelength, and a value for a range is a mean over photon energy. The dip is the lowest clear local minimum from 390 to 750 nm, and its place is only rough.", "The lowest plasmon is taken as the first energy at which ε₁ rises through zero with an ε₂ under 2, or under 5 if that zero is sharp. The strongest peak of energy loss can lie far higher. Over 8 eV ε₁ often grazes zero, so the plasmon can be many eV wide, and another zero could have counted. Its energy hasn't been tested against measurement."], "structure": {"cell": {"a": 6.19, "b": 4.38, "c": 9.282}, "sites": [["Ti", "4c", 0.1238, 0.25, 0.0828], ["Ti", "4c", 0.1239, 0.25, 0.7515], ["Ta", "4c", 0.1274, 0.25, 0.4153], ["C", "4c", 0.3727, 0.25, 0.9157], ["C", "4c", 0.3757, 0.25, 0.2499], ["C", "4c", 0.3765, 0.25, 0.5839]], "relaxed_in": "r²SCAN", "starting_structure": "a calculated one from the Alexandria database"}, "values": {"unscreened_plasma_energy_of_free_electrons_eV": 5.28, "least_unscreened_plasma_energy_over_polarisations_eV": 5.11, "polarisation_of_plasmon_and_onset": "none, as they are those of the mean ε", "lowest_plasmon_eV": 23.35, "interband_onset_eV": null, "reflectance_percent": {"450 nm": 44, "550 nm": 39, "633 nm": 35, "650 nm": 34}, "permittivity_at_633_nm": {"ε1": 8.6, "ε2": 8.8}, "dip_in_reflectance": {"wavelength_nm": 740, "reflectance_percent": 32}, "interband_ε2": {"0.5 eV": 13, "0.75 eV": 8.1, "1 eV": 7.4, "1.25 eV": 7.2, "1.5 eV": 7.3, "2 eV": 8.6, "3 eV": 16, "5 eV": 11}, "colour_CIELAB": {"L*": 68, "a*": -2, "b*": -6, "C*": 6}, "sunlight_absorbed_by_an_opaque_piece_percent": 50, "daylight_through_a_10_nm_film_percent": 35, "width_of_hyperbolic_range_eV": 0.0, "absorption_of_a_small_sphere_in_water_um2_per_um3": {"400 to 700 nm": 9.3, "700 to 1350 nm": 11}, "mean_interband_ε2_from_800_to_2500_nm": 8.0}, "ground_state": {"method": "r²SCAN", "program": "dft", "energy_above_hull_meV_per_atom": 0, "magnetic_order": "none"}, "notes_on_the_results": {"notes": ["The free electrons' plasma energy is 5.28 eV (5.2 along a, 5.5 along b and 5.1 along c). The mean ε₁ first rises through zero at 1.42 eV, but with an ε₂ of 8.2 that is too damped to count as a plasmon. The lowest zero that is sharp, or has little loss, is the plasmon at 23.35 eV.", "Up to 8 eV, the mean ε₂ of the transitions between bands has a local peak of 22 at 3.3 eV. It is already over 1 at 0.3 eV, the lowest energy that is looked at, so no onset is given. A clear window, in which it stays under 1 just above the plasmon, is looked for only where the plasmon lies under 5 eV.", "Between 0.5 and 5 eV, a small sphere of it in water absorbs with its most prominent peak at 1.33 eV, where its cross-section for each volume is 17 μm² per μm³ and ε is −2.3 + 8.2i. By 5 eV that cross-section has risen further, to 41. The sphere's plasmon needs ε₁ near −3.5 and a small ε₂.", "From 5.80 eV to 5.90 eV, ε₁ is negative for one polarisation and positive for another. But to count as hyperbolic it has to be larger in size than ε₂ in both, and no such range is 0.05 eV wide. Within that stretch it comes nearest at 5.84 eV, where ε is −0.47 + 12i along a, −0.07 + 11i along b and 0.39 + 11i along c."]}, "run_times": {"this_property": ["r²SCAN single point with independent-particle optics (24 atoms, 240 k-points, 144 empty bands): 32 min on 16 vCPUs (AMD EPYC)."]}}